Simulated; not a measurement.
{"formula": "Ba2RuIrSi2", "space_group": "P-4m2", "property": "relaxed structure and formation energy", "method": {"name": "r²SCAN+rVV10", "program": "dft", "known_error": "On layered crystals in our tests, it missed measured formation enthalpies by 0.08 eV per atom and volumes by 1.9% on average. Its competing phases and elements may have used any of our builds. Put on one zero, their energies agreed within 0.13 meV per atom in nine of ten, but about one magnetic run in fifty ended in another state."}, "notes": ["A learned potential took the relaxation's first steps, and DFT finished it. No distortion of lower symmetry was looked for, except any that an order of spins or orbitals brings, so the crystal may be unstable against one.", "The values with spin–orbit coupling rest on a further run, with no atom moved and the spins started along c. All the others leave it out.", "The hull is built from a list of measured and predicted phases of these elements, in the same method. Most of those were relaxed by a learned potential and then loosely by DFT, which in a few left the potential's cell as it was.", "In our tests the cohesive energies of 22 transition metals missed by 0.4 eV per atom on average, and a compound carries its elements' errors in proportion.", "The states at the Fermi level are averaged over about 0.1 eV.", "The formation energy is relative to bcc Ba, hcp Ru, fcc Ir and diamond Si.", "Our list of phases has no other structure of this formula, so none was compared.", "r²SCAN+rVV10 can give a metal moments that are too large, or that the real one lacks, and can choose the wrong order."], "caution": "Some of these results are doubtful; see the notes after them.", "structure": {"cell": {"a": 4.198, "c": 9.465}, "sites": [["Ba", "2g", 0, 0.5, 0.2906], ["Ru", "1a", 0, 0, 0], ["Ir", "1b", 0.5, 0.5, 0], ["Si", "2g", 0, 0.5, 0.8828]], "relaxed_in": "r²SCAN+rVV10", "before_relaxation": {"source": "a calculated one from the Open Quantum Materials Database", "space_group": "P-4m2", "cell": {"a": 4.237, "c": 9.66}, "sites": [["Ba", "2g", 0, 0.5, 0.2866], ["Ru", "1a", 0, 0, 0], ["Ir", "1b", 0.5, 0.5, 0], ["Si", "2g", 0, 0.5, 0.8831]]}}, "values": {"formation_energy_eV_per_atom": -0.727, "energy_above_hull_meV_per_atom": 0, "cohesive_energy_eV_per_atom": 5.46, "band_gap_eV": 0.0, "states_at_fermi_level_per_eV_per_atom": 0.44, "unenhanced_sommerfeld_coefficient_mJ_per_K2_per_mol_of_atoms": 1.04, "density_g_per_cm3": 6.21, "volume_Å3_per_atom": 27.8, "magnetic_order": "ferromagnetic", "kind_of_order_is_decided_in_this_method": false, "net_moment_μB_per_formula_unit": 0.69, "formation_energy_with_spin_orbit_eV_per_atom": -0.718, "band_gap_with_spin_orbit_eV": 0.0, "states_at_fermi_level_with_spin_orbit_per_eV_per_atom": 0.46, "dimensions_of_bonding": 2, "is_polar": false, "nearest_neighbours_Å": {"Ir–Si": 2.37, "Ru–Si": 2.37, "Ba–Si": 3.39}, "neighbours": {"Ba": "4 Si at 3.39 Å, 2 Ru at 3.46 Å, 2 Ir at 3.46 Å and 4 Ba at 4.20 Å [1 more Si at 3.86 Å]", "Ru": "4 Si at 2.37 Å, 4 Ir at 2.97 Å and 4 Ba at 3.46 Å", "Ir": "4 Si at 2.37 Å, 4 Ru at 2.97 Å and 4 Ba at 3.46 Å", "Si": "2 Ru at 2.37 Å, 2 Ir at 2.37 Å and 4 Ba at 3.39 Å [1 more Ba at 3.86 Å]"}, "shortest_distances_of_other_pairs_Å": {"Si–Si": 3.71}, "lowest_mixture_of_other_formulas": [{"formula": "BaIrSi", "space_group": "Cmce", "share_of_atoms": 0.5, "formation_energy_eV_per_atom": -0.808, "structure_is_from": "Alexandria"}, {"formula": "BaRuSi", "space_group": "P4/nmm", "share_of_atoms": 0.5, "formation_energy_eV_per_atom": -0.608, "structure_is_from": "OQMD"}], "energy_above_that_mixture_meV_per_atom": -19}, "notes_on_the_results": {"notes": ["A rougher run with slight opposed spins ended close enough in energy to parallel spins that those may not be the lowest, so the kind of order isn't decided.", "The strongest bonds, judged by their lengths, form layers, and the shortest contact between those is Ba–Ba at 4.95 Å.", "The relaxed crystal is itself among the listed phases, one from OQMD."]}, "run_times": {"relaxation_and_ground_state": ["The learned potential PET-MAD, first guess at the structure, which DFT may not use (6 atoms): 12 s on 4 vCPUs (AMD EPYC).", "r²SCAN+rVV10 single point, 8 runs (6 atoms): from 7 s (294 k-points, light settings) to 45 s (294 k-points, spin-polarised, light settings) on 4 vCPUs (AMD EPYC), summing to 2.7 min.", "r²SCAN+rVV10 single point, 4 runs (12 atoms, spin-polarised, light settings): from 12 s (196 k-points) to 27 s (150 k-points) on 16 vCPUs (AMD EPYC), summing to 82 s.", "r²SCAN+rVV10 relaxation, 3 runs (6 atoms): from 16 s (256 k-points, spin-polarised, 6 steps) to 26 s (576 k-points, spin-polarised, 5 steps) on 16 vCPUs (AMD EPYC), summing to 62 s.", "r²SCAN+rVV10 single point with band energies (6 atoms, 576 k-points, bands at 144 k-points, spin-polarised): 24 s on 16 vCPUs (AMD EPYC).", "r²SCAN+rVV10 single point with density of states (6 atoms, 147 k-points, 1,176-point k-mesh for the density of states, spin-polarised): 10 s on 16 vCPUs (AMD EPYC).", "r²SCAN+rVV10+SOC single point with density of states (6 atoms, 147 k-points, 1,176-point k-mesh for the density of states): 23 s on 16 vCPUs (AMD EPYC).", "Together these used 65 vCPU-minutes."]}}